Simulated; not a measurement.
{"formula": "SrAuSn2", "space_group": "Cmcm", "property": "plasma frequency and Fermi velocity", "method": {"name": "r²SCAN", "program": "The DFT code and BoltzTraP2 26.3.1", "known_error": "In our tests on 28 metals, its plasma frequencies missed the measured ones by 13% in the median and were mostly too high, most of all in the magnets Fe and FeSn, at 1.7 and 2.6 times the measured."}, "notes": ["BoltzTraP2 interpolated the bands from 1118 irreducible k-points. The sums over the Fermi surface are at 300 K, without spin–orbit coupling. The plasma frequency is Drude's, unscreened. All electrons are taken to have one mean free path λ, which isn't calculated. Correlations that make electrons heavier are left out.", "The remaining notes are on the crystal's structure and ground state.", "r²SCAN puts grey tin, the reference for Sn, about 0.1 eV per atom too far below white tin, the metal (against the real difference in Mehl et al., arXiv:2010.07168). So a metal's formation energy can be about 0.1 eV too high for each Sn atom, as our fit to measured intermetallics also finds, with a wide scatter. That changes its energy above the hull only where elemental Sn is a competing phase."], "values": {"plasma_frequency_eV": 4.4, "rms_fermi_velocity_1e5_m_per_s": 7.99, "resistivity_times_mean_free_path_1e-16_ohm_m2": 21.6, "lowest_plasma_frequency_eV": 2.31, "highest_plasma_frequency_eV": 5.22, "resistivity_times_mean_free_path_along_best_axis_1e-16_ohm_m2": 16.0, "resistivity_times_mean_free_path_along_worst_axis_1e-16_ohm_m2": 62.6}, "structure": {"cell": {"a": 4.701, "b": 20.276, "c": 4.641}, "sites": [["Sr", "4c", 0, 0.1071, 0.25], ["Au", "4c", 0, 0.3286, 0.25], ["Sn", "4c", 0, 0.4605, 0.25], ["Sn", "4c", 0, 0.7504, 0.25]], "relaxed_in": "r²SCAN", "starting_structure": "a calculated one from the Materials Cloud three-dimensional crystals database, as copied in the data set Massive Atomic Diversity"}, "ground_state": {"method": "r²SCAN", "program": "dft", "energy_above_hull_meV_per_atom": 10, "magnetic_order": "none"}, "notes_on_the_results": {"notes": ["The plasma frequency is 5.22 eV along c, 5.07 along a and 2.31 along b, with a root mean square of 4.40.", "The resistivity times λ is 16.0 × 10⁻¹⁶ Ω m² along c, 16.6 along a and 62.6 along b, with a harmonic mean of 21.6."]}, "run_times": {"this_property": ["r²SCAN single point with band energies (8 atoms, 196 k-points, bands at 70 k-points): 15 s on 4 vCPUs (AMD EPYC).", "r²SCAN single point with band energies, 6 runs (8 atoms, 196 k-points): from 10 s (bands at 172 k-points) to 41 s (bands at 1,118 k-points) on 16 vCPUs (AMD EPYC), summing to 1.9 min.", "BoltzTraP2, band interpolation and Boltzmann transport, 4 runs (8 atoms): from 4 s (4 bands, 70 irreducible k-points) to 12 s (5 bands, 1,118 irreducible k-points) on 4 vCPUs (AMD EPYC), summing to 28 s.", "Together these used 33 vCPU-minutes."]}}